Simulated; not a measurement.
{"material": "amorphous Si₆₀B₄₀ oxynitride with 48% N", "nominal_atomic_percent": {"B": 16.32, "N": 28.42, "O": 30.79, "Si": 24.47}, "how_its_cells_were_made": "The learned potential PET-MAD-S 1.6 cooled 6 melts of about 100 atoms (starting temperature 3800 to 4200 K) at 100 to 120 K/ps, with its pressure corrected to DFT's, to 45% of their starting temperature, and then to 300 K in a few ps. VASP, in r²SCAN+rVV10 without spin, then relaxed each glass's atoms and volume at 0 K. Springs kept the hot anions from pairing. So fast a quench leaves more disorder than a real glass has, and the composition may really crystallise or unmix.", "caution": "Some of these results are doubtful; see the notes after them.", "cell": "Number 5 of 6. One cell's values scatter about the glass's.", "atoms_in_the_cell": {"B": 16, "N": 28, "O": 30, "Si": 24}, "structure": {"method": "A learned potential's quench, last relaxed in r²SCAN+rVV10 by our DFT code.", "cubic_cell_side_angstrom": 10.598, "positions_angstrom": {"B": [[9.85, 0.61, 7.2], [7.01, 6.49, 5.9], [4.07, 2.93, 4.77], [4.62, 8.19, 0.47], [10.24, 7.67, 6.21], [6.47, 4.21, 5.22], [3.82, 1.27, 2.71], [6.95, 5.97, 3.43], [8.29, 5.91, 8.28], [5.93, 0.23, 6.53], [4.89, 1.6, 8.29], [2.97, 1.61, 0.45], [1.39, 6.89, 8.09], [2.86, 2.75, 6.97], [6.67, 2.37, 5.61], [4.45, 9.6, 2.43]], "N": [[1.84, 1.8, 10.28], [7.84, 5.97, 6.91], [0.05, 3.43, 10.19], [3.57, 10.45, 3.13], [10.17, 4.61, 5.97], [5.71, 8.98, 10.5], [9.09, 0.96, 3.41], [6.93, 0.93, 5.68], [0.94, 7.37, 6.8], [8.57, 6.98, 9.17], [9.94, 7.22, 4.87], [10.04, 8.87, 9.62], [3.9, 1.47, 1.31], [5.74, 0.42, 8.03], [10.13, 0.77, 8.45], [6.68, 5.6, 4.79], [8.29, 4.8, 0.77], [10.2, 0.58, 0.75], [5.5, 3.14, 5.14], [1.59, 3.24, 7.54], [3.69, 1.61, 7.49], [3.01, 3.31, 5.69], [5.29, 2.66, 9.22], [7.56, 3.45, 5.91], [4.89, 10.0, 5.96], [5.1, 8.18, 8.04], [8.77, 4.58, 8.47], [7.99, 6.89, 2.89]], "O": [[0.67, 6.49, 9.19], [9.92, 8.96, 2.73], [0.99, 0.41, 3.3], [6.58, 0.65, 10.57], [0.52, 2.53, 4.86], [5.45, 4.87, 0.11], [10.1, 6.75, 0.97], [6.45, 7.74, 5.82], [4.04, 7.2, 10.34], [5.75, 10.07, 2.37], [2.73, 6.85, 8.17], [9.57, 0.46, 5.96], [9.94, 5.17, 3.09], [4.12, 8.46, 1.72], [6.44, 2.86, 1.22], [8.08, 2.54, 9.88], [0.39, 2.63, 2.2], [6.28, 5.19, 2.53], [8.07, 9.76, 1.35], [2.55, 9.46, 7.18], [2.94, 4.11, 9.71], [3.72, 7.54, 5.78], [1.8, 8.84, 4.66], [8.11, 9.3, 4.51], [7.55, 9.43, 8.48], [2.46, 0.63, 5.39], [4.8, 5.42, 8.4], [1.47, 5.13, 4.67], [3.81, 2.31, 3.58], [9.35, 8.45, 6.9]], "Si": [[4.56, 4.22, 9.5], [10.19, 10.49, 9.82], [8.68, 4.42, 6.72], [3.41, 0.14, 6.6], [6.57, 2.21, 10.33], [9.36, 10.38, 2.11], [1.57, 3.27, 9.25], [2.2, 10.3, 4.09], [0.08, 1.75, 3.56], [4.22, 6.91, 8.75], [5.95, 9.46, 8.84], [8.31, 0.28, 4.83], [10.5, 5.58, 4.59], [6.62, 4.47, 1.16], [9.0, 3.89, 9.98], [9.07, 5.87, 1.9], [0.43, 2.14, 0.67], [2.26, 8.21, 6.1], [5.04, 8.33, 6.32], [1.23, 3.8, 5.73], [10.06, 7.18, 10.04], [8.8, 8.47, 8.42], [8.95, 8.09, 3.75], [6.54, 10.01, 0.97]]}}, "density": {"method": "The volume that VASP's r²SCAN+rVV10 gave after the learned potential's quench.", "known_error": "It was 4% from the measured density (root mean square) in 45 oxide glasses and dense films.", "g_per_cm3": 2.4}, "thermal_conductivity": {"method": "Calculated by the harmonic theory of Allen and Feldman, in r²SCAN+rVV10 without spin, by our plane-wave PAW DFT code. That relaxed the cell's atoms again at its volume, to 0.003 eV/Å, and found its force constants by perturbation theory, at 500 eV and Γ. They were interpolated to 4×4×4 wavevectors, with the long-ranged forces of the Born charges. A mode's diffusivity sums its couplings to the others by the heat flux, and we gave that sum's delta function a Gaussian's standard deviation of 2 meV, which is four spacings of the lower half of the modes. The modes have Bose–Einstein statistics, and the structure is frozen at every temperature. Anharmonicity, the long free paths of sound waves, any electrons' heat and a film's interfaces are left out.", "known_error": "It usually reads low, and it failed its check on films. For about 55 bulk oxide glasses at room temperature, it gave a median 0.8 of the measured value, and 0.65 to 1.1 for eight in ten. About a quarter of those were measured as diffusivities, which we multiplied by our own heat capacities. For 19 oxide and nitride films the median was 0.8 too, but that range was 0.5 to 1.6, and it predicted the changes between one laboratory's films no better than assuming none. In–Zn and In–Ga–Zn oxides read 0.45 to 0.75, and no oxide of Hf or Zr could be checked. Other temperatures are nearly unchecked, and the cold values can be much lower still, as Si₃N₄'s was at 100 K.", "at_300_k_w_per_m_k": 0.94, "along_x_y_and_z_at_300_k_w_per_m_k": [0.901, 0.91, 1.01], "by_temperature_w_per_m_k": {"100 K": 0.385, "150 K": 0.581, "200 K": 0.733, "250 K": 0.849, "300 K": 0.94, "400 K": 1.07, "500 K": 1.15, "600 K": 1.21}}, "dielectric_response": {"method": "Perturbation theory in r²SCAN+rVV10 by our DFT code, on a shifted 2×2×2 mesh, with the ions' part from the harmonic modes at Γ. One soft mode can dominate that part in a cell.", "known_error": "These weren't themselves checked against measurements. In 356 oxide cells both constants were a median 2% above those of a method in VASP, whose static constant erred by about 25% against measured oxides. That one was 1.6 to 1.8 times too high for five of nine films with much La or Zr, and only 0.4 to 0.6 of the four highest measured constants, those of Nb₂O₅, SrTa₂O₆, LaLuO₃ and a bismuth borate.", "electronic_dielectric_constant": 2.9, "static_dielectric_constant": 5.2, "mean_born_charges_e": {"B": 2.05, "N": -2.06, "O": -1.77, "Si": 3.24}}, "notes_on_the_results": {"caution": ["In this cell, as last relaxed in r²SCAN+rVV10 by our DFT code, boron has only two neighbours within 2 Å at 2 of 16 sites. The learned potential's fast quench often leaves such atoms, which a real glass needn't have. In r²SCAN+rVV10, cells with them typically have a harmonic mode at 1,800 to 2,100 cm⁻¹, which cells without them lack."]}, "run_times": ["r²SCAN+rVV10 relaxation, perturbation theory with a field and Allen–Feldman sums in our DFT code (98 atoms): 374 s on 16 vCPUs (AMD EPYC)."]}